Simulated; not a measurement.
{"material": "amorphous SiO₂/largely crystalline HfO₂ with an oxide layer of 75% Lu and 25% Rb", "family": "dipole layers between amorphous silica and largely crystalline hafnia", "design": {"dopant": "Rb", "codopant": "Lu", "share": 75}, "added_cations_1e14_per_cm2": {"Lu": 5.44, "Rb": 1.81}, "method": "Learned potentials made this structure. NEP89 quenched the two films, and PET-MAD relaxed them, and then, with every mass set to 25 u, melted the middle of the stack at 5000 K, held it at 3200 K for 4.5 ps, cooled it to 1400 K in 9 ps and then to 100 K, and relaxed it. r²SCAN at 500 eV (PAW, Γ point, dipole correction) then relaxed it for up to 12 steps, towards 0.12 eV/Å. Atoms tagged 0 stayed where the potentials put them, and those tagged 2 moved as one body. The undoped stacks' and crystalline oxides' values were calculated beforehand in the DFT code, with the same PAW files. A threshold shift is the vacuum step of a blank, which is the same stack with a layer of HfO₂, less this stack's.", "check_against_measurements": "This method missed its check: for six elements, differences between mean shifts were 0.32 V off, where 0.25 was allowed and predicting no change gives 0.44. That supports a large change's direction, and not its size. The other quantities are unchecked. No measured shift was compared for Lu. No measured shift was compared for Rb.", "limits": "There is no silicon channel, gate metal or fixed charge, and the layer was put at the interface by hand. The potentials have no explicit long-range electrostatics. PET-MAD's energies favour large dipoles more than r²SCAN's do, so it probably exaggerates differences between layers. The slab's free faces can set its gap. The melt's height is fixed by an assumed volume for each oxide, which the added thickness mostly repeats.", "note": "This is one small glass. Its step scatters from glass to glass by 0.6 to 1.2 V, depending on the layer, so only the mean of many is a prediction. A state's shares are as the DFT code divides it among the atoms, and another division would give other shares.", "zero_of_the_shifts": "The blank only adds HfO₂ to HfO₂, which should shift nothing, yet its vacuum step lies 0.26 ± 0.05 V from that of the stack with no layer, for an unknown cause. So the zero of these shifts is unsure by about that much, and those from the blank were mostly more negative than the measured ones.", "threshold_shift_of_all_cells_V": {"mean": -0.663, "standard_error": 0.092, "cells": 127, "mean_from_the_stack_with_no_layer": -0.401}, "r2SCAN": {"vacuum_step_hafnia_less_silica_eV": -0.264, "slab_gap_eV": 4.087, "highest_filled_state_shares": {"O": 0.95, "Si": 0.0, "Hf": 0.05, "Rb": 0.0, "Lu": 0.0}, "lowest_empty_state_shares": {"O": 0.69, "Si": 0.16, "Hf": 0.05, "Rb": 0.04, "Lu": 0.07}, "threshold_shift_V": -1.025, "largest_force_left_eV_per_angstrom": 0.279, "dopants": {"Lu": {"effective_coordination_number": 5.14, "oxygen_bond_angstrom": 2.192, "share_of_its_oxygens_on_Si": 0.46, "share_of_its_oxygens_on_Hf": 0.58}, "Rb": {"effective_coordination_number": 5.83, "oxygen_bond_angstrom": 2.935, "share_of_its_oxygens_on_Si": 0.69, "share_of_its_oxygens_on_Hf": 0.31}}, "Si_O_Si_bridges": 43, "oxygens_on_one_Si": 10, "O_O_bonds": 0}, "structure_from_the_learned_potentials": {"cell_angstrom": [10.5, 10.5, 29.0], "elements": "O O O Si O Si Si Si Si O O O Si O O Si O O Si O Si O O Si O Si O Si O Si O O O O O Si O O Si O Si O O O O O O Si O O O O O O O Si O Si Si Si Si O Si O O O O O Si O O O O Hf O Hf Hf O O O O O O O O O Hf Hf O O O Hf O Hf O O O O Hf O Hf O O O Hf O Hf Hf O O O O Hf Hf Hf O Hf Hf O Hf O O O Hf Hf Hf O O O Hf O Hf O O O O O O O O Hf O O O Rb O O Lu Lu O Lu O O Rb O Lu O O O O Lu Lu", "tags": "101001111001011111000011000010001111110101010010000100011110101101010100221221221222211121211122222122112111212212211112111122121221112121111222111111111111111111", "positions_angstrom": [[2.606, 5.156, 10.384], [8.64, 5.703, 7.533], [2.2, 9.806, 9.195], [5.654, 4.928, 6.723], [6.681, 10.021, 8.832], [5.333, 0.348, 8.621], [2.906, 5.576, 11.952], [4.472, 8.165, 11.464], [1.478, 4.751, 9.271], [6.353, 4.644, 8.169], [8.553, 8.902, 7.414], [0.857, 2.743, 12.434], [1.719, 0.686, 8.514], [8.421, 9.16, 12.106], [1.643, 6.397, 12.559], [9.779, 9.642, 11.252], [4.666, 0.698, 10.093], [10.277, 0.578, 11.77], [2.967, 1.622, 5.944], [2.766, 3.223, 5.634], [8.082, 9.222, 8.912], [2.188, 3.916, 8.002], [7.767, 7.904, 9.858], [0.992, 1.588, 11.328], [8.873, 7.211, 5.386], [7.969, 4.474, 8.38], [9.904, 9.843, 5.374], [2.728, 4.519, 6.587], [9.927, 6.221, 11.132], [0.227, 0.651, 5.914], [0.451, 7.987, 6.755], [4.494, 1.259, 5.451], [4.383, 8.248, 16.194], [9.314, 9.906, 9.722], [8.221, 4.486, 9.954], [3.385, 8.806, 8.694], [1.159, 1.64, 9.707], [7.419, 6.548, 12.251], [8.563, 2.838, 5.992], [2.472, 1.06, 11.719], [8.208, 5.837, 5.962], [4.659, 1.488, 12.718], [2.876, 1.287, 7.539], [9.018, 4.086, 12.391], [8.455, 3.114, 7.605], [5.592, 3.574, 5.858], [4.118, 6.7, 12.035], [9.53, 8.482, 6.201], [0.432, 0.506, 7.53], [6.58, 5.996, 5.915], [1.726, 0.815, 5.252], [4.184, 8.112, 9.89], [4.114, 5.325, 6.848], [0.811, 6.047, 8.541], [7.326, 1.817, 5.576], [0.19, 7.056, 12.295], [3.753, 9.473, 12.079], [4.022, 0.534, 11.627], [7.42, 7.906, 11.452], [1.43, 6.865, 7.289], [5.485, 4.478, 16.128], [1.761, 5.754, 6.138], [9.499, 4.669, 10.971], [0.242, 4.04, 10.07], [8.563, 4.352, 5.306], [5.998, 8.601, 11.71], [5.712, 1.647, 7.69], [4.416, 9.732, 7.855], [5.797, 2.002, 6.119], [0.385, 8.524, 11.573], [2.737, 7.598, 7.92], [9.898, 2.016, 5.61], [8.348, 3.06, 21.934], [9.822, 10.059, 23.319], [4.811, 5.009, 19.608], [9.824, 3.059, 23.319], [1.985, 8.309, 22.216], [10.079, 5.972, 17.976], [0.618, 4.807, 23.686], [3.098, 6.559, 21.931], [6.466, 3.691, 17.393], [5.819, 6.561, 21.737], [8.677, 1.31, 23.747], [3.426, 4.809, 23.745], [8.346, 6.562, 21.935], [4.999, 7.628, 18.58], [5.971, 3.232, 19.549], [6.224, 6.468, 19.677], [0.617, 8.31, 23.689], [6.659, 9.648, 17.59], [5.818, 10.06, 21.738], [3.213, 8.386, 18.24], [1.758, 2.891, 18.074], [0.592, 6.771, 19.483], [0.572, 3.058, 21.731], [5.866, 1.309, 23.694], [3.1, 3.06, 21.93], [8.678, 8.312, 23.748], [4.572, 3.058, 23.321], [7.302, 4.752, 20.085], [7.235, 1.311, 22.223], [3.425, 1.31, 23.744], [10.089, 9.943, 15.038], [4.185, 2.582, 19.043], [7.237, 4.81, 22.221], [2.564, 9.878, 16.981], [8.569, 4.878, 17.458], [0.169, 10.152, 19.673], [0.569, 10.058, 21.732], [0.617, 0.512, 17.867], [0.57, 6.56, 21.732], [8.678, 4.812, 23.746], [6.322, 7.834, 16.712], [7.233, 8.311, 22.224], [1.987, 4.808, 22.216], [1.81, 1.183, 20.09], [4.158, 10.14, 15.49], [6.063, 9.989, 19.46], [1.386, 4.777, 20.036], [4.569, 10.059, 23.322], [8.239, 1.571, 14.72], [8.976, 4.59, 15.483], [9.278, 3.364, 18.429], [0.965, 0.441, 15.849], [1.986, 1.31, 22.215], [9.822, 6.56, 23.318], [9.866, 8.36, 19.49], [5.867, 4.809, 23.691], [2.581, 0.321, 14.522], [4.57, 6.558, 23.321], [5.821, 3.059, 21.737], [0.306, 2.8, 19.55], [9.639, 1.236, 20.087], [7.611, 8.046, 15.198], [3.424, 8.309, 23.743], [6.973, 8.338, 20.177], [0.617, 1.31, 23.686], [6.716, 1.341, 19.916], [1.928, 8.461, 19.928], [4.094, 10.121, 19.139], [2.931, 1.212, 18.327], [3.097, 10.06, 21.932], [8.346, 10.06, 21.935], [5.865, 8.309, 23.696], [6.022, 3.843, 11.974], [9.926, 7.058, 13.688], [7.31, 6.498, 17.954], [6.463, 1.746, 15.925], [2.737, 2.392, 13.6], [5.583, 3.355, 14.962], [9.679, 2.976, 14.121], [6.291, 5.823, 15.658], [6.046, 10.399, 14.89], [1.46, 6.018, 15.5], [4.398, 1.206, 16.684], [8.15, 9.914, 14.302], [4.008, 4.77, 16.641], [2.196, 6.655, 18.134], [3.28, 4.335, 12.866], [0.955, 2.314, 15.11], [8.069, 6.191, 14.232], [3.041, 4.577, 18.518]]}, "structure_after_r2SCAN": {"cell_angstrom": [10.5, 10.5, 29.0], "elements": "O O O Si O Si Si Si Si O O O Si O O Si O O Si O Si O O Si O Si O Si O Si O O O O O Si O O Si O Si O O O O O O Si O O O O O O O Si O Si Si Si Si O Si O O O O O Si O O O O Hf O Hf Hf O O O O O O O O O Hf Hf O O O Hf O Hf O O O O Hf O Hf O O O Hf O Hf Hf O O O O Hf Hf Hf O Hf Hf O Hf O O O Hf Hf Hf O O O Hf O Hf O O O O O O O O Hf O O O Rb O O Lu Lu O Lu O O Rb O Lu O O O O Lu Lu", "tags": "101001111001011111000011000010001111110101010010000100011110101101010100221221221222211121211122222122112111212212211112111122121221112121111222111111111111111111", "positions_angstrom": [[2.782, 5.188, 10.225], [8.64, 5.703, 7.533], [2.245, 9.811, 9.166], [5.654, 4.928, 6.723], [6.681, 10.021, 8.832], [5.343, 0.338, 8.588], [3.144, 5.603, 11.77], [4.661, 8.177, 11.357], [1.544, 4.775, 9.254], [6.353, 4.644, 8.169], [8.553, 8.902, 7.414], [1.036, 2.744, 12.411], [1.719, 0.686, 8.514], [8.66, 9.138, 11.995], [1.875, 6.461, 12.311], [9.926, 9.658, 11.066], [4.715, 0.693, 10.057], [10.453, 0.507, 11.798], [2.967, 1.622, 5.944], [2.766, 3.223, 5.634], [8.082, 9.222, 8.912], [2.188, 3.916, 8.002], [7.874, 7.897, 9.832], [1.142, 1.562, 11.347], [8.873, 7.211, 5.386], [7.969, 4.474, 8.38], [9.904, 9.843, 5.374], [2.728, 4.519, 6.587], [10.059, 6.294, 10.969], [0.227, 0.651, 5.914], [0.451, 7.987, 6.755], [4.494, 1.259, 5.451], [5.232, 8.681, 16.002], [9.307, 10.032, 9.631], [8.326, 4.48, 9.948], [3.427, 8.816, 8.644], [1.186, 1.613, 9.727], [7.595, 6.578, 12.23], [8.563, 2.838, 5.992], [2.661, 1.1, 11.681], [8.208, 5.837, 5.962], [4.93, 1.35, 12.715], [2.876, 1.287, 7.539], [9.278, 4.269, 12.447], [8.455, 3.114, 7.605], [5.592, 3.574, 5.858], [4.377, 6.686, 11.88], [9.53, 8.482, 6.201], [0.432, 0.506, 7.53], [6.58, 5.996, 5.915], [1.726, 0.815, 5.252], [4.321, 8.158, 9.792], [4.114, 5.325, 6.848], [0.811, 6.047, 8.541], [7.326, 1.817, 5.576], [0.45, 7.163, 12.003], [3.867, 9.424, 12.013], [4.176, 0.486, 11.606], [7.586, 7.934, 11.445], [1.43, 6.865, 7.289], [6.499, 4.589, 15.98], [1.761, 5.754, 6.138], [9.622, 4.738, 10.947], [0.368, 4.048, 10.111], [8.563, 4.352, 5.306], [6.165, 8.659, 11.637], [5.712, 1.647, 7.69], [4.427, 9.75, 7.777], [5.797, 2.002, 6.119], [0.605, 8.572, 11.166], [2.737, 7.598, 7.92], [9.898, 2.016, 5.61], [9.456, 3.4, 21.704], [10.93, 10.398, 23.089], [5.792, 5.359, 19.349], [10.931, 3.399, 23.089], [3.092, 8.648, 21.986], [11.039, 6.294, 17.866], [1.726, 5.147, 23.457], [4.205, 6.898, 21.701], [7.454, 3.977, 17.305], [6.926, 6.9, 21.507], [9.784, 1.65, 23.518], [4.533, 5.149, 23.515], [9.454, 6.902, 21.705], [5.977, 8.034, 18.393], [6.941, 3.568, 19.347], [7.206, 6.819, 19.449], [1.725, 8.649, 23.46], [7.604, 10.114, 17.316], [6.925, 10.399, 21.508], [4.17, 8.769, 18.014], [2.722, 3.212, 17.83], [1.652, 7.088, 19.297], [1.679, 3.398, 21.501], [6.974, 1.648, 23.464], [4.208, 3.399, 21.701], [9.785, 8.651, 23.518], [5.679, 3.398, 23.091], [8.341, 5.121, 19.801], [8.343, 1.65, 21.993], [4.532, 1.65, 23.514], [10.952, 9.736, 15.129], [5.192, 2.892, 18.769], [8.344, 5.15, 21.991], [3.365, 10.234, 16.823], [9.5, 5.202, 17.439], [1.132, 10.486, 19.529], [1.676, 10.398, 21.502], [1.405, 0.913, 17.758], [1.677, 6.899, 21.502], [9.786, 5.151, 23.517], [7.159, 8.185, 16.528], [8.341, 8.65, 21.994], [3.095, 5.147, 21.986], [2.837, 1.502, 19.847], [4.936, 10.484, 15.106], [7.039, 10.32, 19.258], [2.455, 5.111, 19.81], [5.676, 10.398, 23.092], [9.242, 1.514, 14.874], [9.78, 4.944, 15.45], [10.268, 3.652, 18.284], [1.618, 0.598, 15.801], [3.093, 1.649, 21.985], [10.93, 6.899, 23.089], [10.912, 8.666, 19.328], [6.974, 5.148, 23.462], [3.114, 0.474, 14.405], [5.677, 6.897, 23.092], [6.929, 3.398, 21.507], [1.315, 3.097, 19.353], [10.646, 1.582, 20.015], [8.326, 8.205, 14.97], [4.532, 8.649, 23.513], [8.003, 8.684, 19.938], [1.725, 1.65, 23.457], [7.71, 1.667, 19.639], [2.985, 8.774, 19.732], [5.093, 10.494, 18.869], [3.894, 1.571, 18.06], [4.204, 10.399, 21.702], [9.454, 10.4, 21.705], [6.973, 8.649, 23.466], [6.343, 3.809, 12.086], [10.256, 7.365, 13.407], [8.26, 6.902, 17.72], [7.433, 1.691, 15.985], [3.006, 2.481, 13.49], [7.028, 3.556, 14.842], [10.196, 3.212, 14.195], [6.974, 6.112, 15.606], [6.895, 10.623, 14.624], [1.714, 7.232, 15.338], [5.236, 1.489, 16.32], [9.1, 9.962, 14.168], [4.948, 4.619, 16.323], [3.198, 7.003, 17.862], [3.546, 4.352, 12.653], [1.516, 2.475, 15.032], [8.564, 6.229, 14.102], [4.024, 4.906, 18.198]]}, "run_times": ["melt and quench of 2 cells with the learned potential PET-MAD, 64 runs (162 atoms): 2,003 to 5,338 s each on 4 vCPUs (AMD EPYC, Intel Xeon).", "r²SCAN relaxation, 128 runs (162 atoms): 145 to 901 s each on 16 vCPUs (AMD EPYC, Intel Xeon).", "HSE06 single point, 4 runs (162 atoms): 586 to 920 s each on 16 vCPUs (AMD EPYC, Intel Xeon)."]}